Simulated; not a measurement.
{"series": "Hf0.5Zr0.5O2 with 8 X on cation sites, in a cell of 32 formula units, stress-free", "what_changes": "the element X", "about": "These values are gathered from the members' own records, and the series may have further members that aren't given here. A pair of members is compared in the methods that have both. The methods disagree on it if two put it in opposite orders, each by more than any stated margin, and it's otherwise too close to tell if one is within that margin. Signs are counted likewise. A percentage is null where the mean size is within the margin. Agreement between methods doesn't show that they're right.", "quantities": [{"quantity": "the polar phase's gap, in eV", "methods_and_checks": ["DFT, from structures that the learned potential PET-MAD proposed. Each semilocal functional has its own relaxations, and any other method is a single point on those of r²SCAN+rVV10. The gap counts a defect's level. The nearest checks against measurements follow. The HSE06 gap, against a film of Hf0.5Zr0.5O2: 6% too high on 1 value (mark 10%). This met our marks."], "members": [{"member": "Ce", "r²SCAN+rVV10": 2.22, "r²SCAN": 2.18, "PBEsol": 1.95, "LDA": 2.01, "HSE06": 3.75}, {"member": "Ti", "note": "The polar phase isn't kept in r²SCAN.", "r²SCAN+rVV10": 3.11, "PBEsol": 2.72, "LDA": 2.7, "HSE06": 4.34}, {"member": "Ge", "note": "No value, as the polar phase relaxed to a structure nearer to the tetragonal phase."}], "agreement": {"margin": 0.03, "all methods": {"on_each_member's_sign": {"agree": 2, "disagree": 0}, "on_each_pair's_order": {"agree": 1, "disagree": 0}}, "PBEsol against r²SCAN+rVV10": {"on_each_member's_sign": {"agree": 2, "disagree": 0}, "on_each_pair's_order": {"agree": 1, "disagree": 0}, "mean_difference": -0.33, "mean_absolute_difference_as_percent_of_the_mean_size": 12.4, "mean_absolute_difference_in_changes_between_members_as_percent_of_their_mean_size": 13.5}, "LDA against r²SCAN+rVV10": {"on_each_member's_sign": {"agree": 2, "disagree": 0}, "on_each_pair's_order": {"agree": 1, "disagree": 0}, "mean_difference": -0.31, "mean_absolute_difference_as_percent_of_the_mean_size": 11.6, "mean_absolute_difference_in_changes_between_members_as_percent_of_their_mean_size": 22.5}, "HSE06 against r²SCAN+rVV10": {"on_each_member's_sign": {"agree": 2, "disagree": 0}, "on_each_pair's_order": {"agree": 1, "disagree": 0}, "mean_difference": 1.38, "mean_absolute_difference_as_percent_of_the_mean_size": 51.8, "mean_absolute_difference_in_changes_between_members_as_percent_of_their_mean_size": 33.7}}}, {"quantity": "the barrier to uniform reversal by the tetragonal structure, in meV per formula unit", "methods_and_checks": ["DFT, from structures that the learned potential PET-MAD proposed. Each semilocal functional has its own relaxations, and any other method is a single point on those of r²SCAN+rVV10. A barrier is its top over the starting state, so it leaves out the larger climb from any lower structure on the way. Barriers have no measured values. The nearest checks against measurements follow, for r²SCAN+rVV10. The steepest slope of a uniform reversal's energy against its polarisation, on the route where it's least, against the coercive fields along c of (111) HfO2 films with Ce, Y or Zr: 7.7 times as large on 5 values (mark 50%). This missed our marks. Films switch by nuclei and moving walls."], "members": [{"member": "Ce", "r²SCAN+rVV10": 14.8, "r²SCAN": 17.5, "PBEsol": 10.6, "LDA": 5.0, "HSE06": 15.8}, {"member": "Ti", "note": "The polar phase isn't kept in r²SCAN.", "r²SCAN+rVV10": 38.5, "PBEsol": 40.0, "LDA": 50.3, "HSE06": 26.3}, {"member": "Ge", "note": "No value, as the polar phase relaxed to a structure nearer to the tetragonal phase."}], "agreement": {"margin": 2.0, "all methods": {"on_each_member's_sign": {"agree": 2, "disagree": 0}, "on_each_pair's_order": {"agree": 1, "disagree": 0}}, "PBEsol against r²SCAN+rVV10": {"on_each_member's_sign": {"agree": 2, "disagree": 0}, "on_each_pair's_order": {"agree": 1, "disagree": 0}, "mean_difference": -1.35, "mean_absolute_difference_as_percent_of_the_mean_size": 10.7, "mean_absolute_difference_in_changes_between_members_as_percent_of_their_mean_size": 24.1}, "LDA against r²SCAN+rVV10": {"on_each_member's_sign": {"agree": 2, "disagree": 0}, "on_each_pair's_order": {"agree": 1, "disagree": 0}, "mean_difference": 1.0, "mean_absolute_difference_as_percent_of_the_mean_size": 40.5, "mean_absolute_difference_in_changes_between_members_as_percent_of_their_mean_size": 91.1}, "HSE06 against r²SCAN+rVV10": {"on_each_member's_sign": {"agree": 2, "disagree": 0}, "on_each_pair's_order": {"agree": 1, "disagree": 0}, "mean_difference": -5.6, "mean_absolute_difference_as_percent_of_the_mean_size": 24.8, "mean_absolute_difference_in_changes_between_members_as_percent_of_their_mean_size": 55.7}}}, {"quantity": "the barrier to uniform reversal across the cation planes, in meV per formula unit", "methods_and_checks": ["DFT, from structures that the learned potential PET-MAD proposed. Each semilocal functional has its own relaxations, and any other method is a single point on those of r²SCAN+rVV10. A barrier is its top over the starting state, so it leaves out the larger climb from any lower structure on the way. Barriers have no measured values. The nearest checks against measurements follow, for r²SCAN+rVV10. The steepest slope of a uniform reversal's energy against its polarisation, on the route where it's least, against the coercive fields along c of (111) HfO2 films with Ce, Y or Zr: 7.7 times as large on 5 values (mark 50%). This missed our marks. Films switch by nuclei and moving walls."], "members": [{"member": "Ce", "r²SCAN+rVV10": 137.9, "r²SCAN": 150.2, "PBEsol": 144.6, "LDA": 145.8, "HSE06": 169.3}, {"member": "Ti", "note": "The polar phase isn't kept in r²SCAN.", "r²SCAN+rVV10": 104.4, "PBEsol": 104.7, "LDA": 101.4, "HSE06": 132.0}, {"member": "Ge", "note": "No value, as the polar phase relaxed to a structure nearer to the tetragonal phase."}], "agreement": {"margin": 2.0, "all methods": {"on_each_member's_sign": {"agree": 2, "disagree": 0}, "on_each_pair's_order": {"agree": 1, "disagree": 0}}, "PBEsol against r²SCAN+rVV10": {"on_each_member's_sign": {"agree": 2, "disagree": 0}, "on_each_pair's_order": {"agree": 1, "disagree": 0}, "mean_difference": 3.5, "mean_absolute_difference_as_percent_of_the_mean_size": 2.9, "mean_absolute_difference_in_changes_between_members_as_percent_of_their_mean_size": 19.1}, "LDA against r²SCAN+rVV10": {"on_each_member's_sign": {"agree": 2, "disagree": 0}, "on_each_pair's_order": {"agree": 1, "disagree": 0}, "mean_difference": 2.45, "mean_absolute_difference_as_percent_of_the_mean_size": 4.5, "mean_absolute_difference_in_changes_between_members_as_percent_of_their_mean_size": 32.5}, "HSE06 against r²SCAN+rVV10": {"on_each_member's_sign": {"agree": 2, "disagree": 0}, "on_each_pair's_order": {"agree": 1, "disagree": 0}, "mean_difference": 29.5, "mean_absolute_difference_as_percent_of_the_mean_size": 24.3, "mean_absolute_difference_in_changes_between_members_as_percent_of_their_mean_size": 11.3}}}, {"quantity": "the barrier on the lowest free path found, in meV per formula unit", "methods_and_checks": ["DFT, from structures that the learned potential PET-MAD proposed. Each semilocal functional has its own relaxations, and any other method is a single point on those of r²SCAN+rVV10. A barrier is its top over the starting state, so it leaves out the larger climb from any lower structure on the way. On a free path the rows of atoms needn't reverse in step, so its barrier depends on the cell's size. The main method is r²SCAN+rVV10. The other methods have only the saddle that is highest in the main one. Barriers have no measured values. The nearest checks against measurements follow, for r²SCAN+rVV10. The steepest slope of a uniform reversal's energy against its polarisation, on the route where it's least, against the coercive fields along c of (111) HfO2 films with Ce, Y or Zr: 7.7 times as large on 5 values (mark 50%). This missed our marks. Films switch by nuclei and moving walls."], "members": [{"member": "Ce", "note": "Not every route had a reversed state to search towards. Its own record lists a doubt. r²SCAN+rVV10 found no saddle near the free path's top, which was only relaxed across PET-MAD's path, and wasn't relaxed in other functionals.", "r²SCAN+rVV10": 9.0, "HSE06": 11.6}, {"member": "Ti", "note": "The polar phase isn't kept in r²SCAN. Its own record lists a doubt. In LDA no saddle was found near the free path's top, so it has no value there. The structure found as the free path's top lies no higher than an end of its path in HSE06 (-32.1 meV per formula unit), so it's no top there, and isn't given as a barrier. The free path's top lies at -0.34 eV a cell in PET-MAD and 0.31 in r²SCAN+rVV10, where an atom has moved 0.05 Å from the path. So the search is a poor guide here, and it wasn't tested that this saddle still joins the two states.", "r²SCAN+rVV10": 9.4, "PBEsol": 15.3}, {"member": "Ge", "note": "No value, as the polar phase relaxed to a structure nearer to the tetragonal phase."}]}, {"quantity": "the polarisation that reverses by the tetragonal structure, in μC/cm²", "methods_and_checks": ["DFT, from structures that the learned potential PET-MAD proposed. Each semilocal functional has its own relaxations, and any other method is a single point on those of r²SCAN+rVV10. The nearest checks against measurements follow, for r²SCAN+rVV10. The polarisation by the tetragonal route, against spontaneous ones inferred from Y-doped HfO2 films: 12% off on 3 values (mark 20%). This met our marks. That polarisation, against √3 times the remanent one of (111) HfO2 films with Ce, Y or Zr: 2.1 times as large on 5 values (mark 20%); the changes are 46% off; 2 of 2 go the right way. This missed our marks. A remanent value counts only the part of a film that is polar and switches."], "members": [{"member": "Ce", "r²SCAN+rVV10": 39.7, "r²SCAN": 38.4, "PBEsol": 38.9, "LDA": 37.9}, {"member": "Ti", "note": "The polar phase isn't kept in r²SCAN.", "r²SCAN+rVV10": 45.4, "PBEsol": 48.7, "LDA": 58.7}, {"member": "Ge", "note": "No value, as the polar phase relaxed to a structure nearer to the tetragonal phase."}], "agreement": {"margin": 0.3, "all methods": {"on_each_member's_sign": {"agree": 2, "disagree": 0}, "on_each_pair's_order": {"agree": 1, "disagree": 0}}, "PBEsol against r²SCAN+rVV10": {"on_each_member's_sign": {"agree": 2, "disagree": 0}, "on_each_pair's_order": {"agree": 1, "disagree": 0}, "mean_difference": 1.25, "mean_absolute_difference_as_percent_of_the_mean_size": 4.8, "mean_absolute_difference_in_changes_between_members_as_percent_of_their_mean_size": 71.9}, "LDA against r²SCAN+rVV10": {"on_each_member's_sign": {"agree": 2, "disagree": 0}, "on_each_pair's_order": {"agree": 1, "disagree": 0}, "mean_difference": 5.75, "mean_absolute_difference_as_percent_of_the_mean_size": 17.7, "mean_absolute_difference_in_changes_between_members_as_percent_of_their_mean_size": 264.9}}}, {"quantity": "the polarisation that reverses across the cation planes, in μC/cm²", "methods_and_checks": ["DFT, from structures that the learned potential PET-MAD proposed. Each semilocal functional has its own relaxations, and any other method is a single point on those of r²SCAN+rVV10. The nearest checks against measurements follow, for r²SCAN+rVV10. The polarisation by the tetragonal route, against spontaneous ones inferred from Y-doped HfO2 films: 12% off on 3 values (mark 20%). This met our marks. That polarisation, against √3 times the remanent one of (111) HfO2 films with Ce, Y or Zr: 2.1 times as large on 5 values (mark 20%); the changes are 46% off; 2 of 2 go the right way. This missed our marks. A remanent value counts only the part of a film that is polar and switches."], "members": [{"member": "Ce", "r²SCAN+rVV10": 76.5, "r²SCAN": 77.2, "PBEsol": 78.0, "LDA": 82.1}, {"member": "Ti", "note": "The polar phase isn't kept in r²SCAN.", "r²SCAN+rVV10": 72.3, "PBEsol": 70.8, "LDA": 67.7}, {"member": "Ge", "note": "No value, as the polar phase relaxed to a structure nearer to the tetragonal phase."}], "agreement": {"margin": 0.3, "all methods": {"on_each_member's_sign": {"agree": 2, "disagree": 0}, "on_each_pair's_order": {"agree": 1, "disagree": 0}}, "PBEsol against r²SCAN+rVV10": {"on_each_member's_sign": {"agree": 2, "disagree": 0}, "on_each_pair's_order": {"agree": 1, "disagree": 0}, "mean_difference": 0.0, "mean_absolute_difference_as_percent_of_the_mean_size": 2.0, "mean_absolute_difference_in_changes_between_members_as_percent_of_their_mean_size": 71.4}, "LDA against r²SCAN+rVV10": {"on_each_member's_sign": {"agree": 2, "disagree": 0}, "on_each_pair's_order": {"agree": 1, "disagree": 0}, "mean_difference": 0.5, "mean_absolute_difference_as_percent_of_the_mean_size": 6.9, "mean_absolute_difference_in_changes_between_members_as_percent_of_their_mean_size": 242.9}}}]}